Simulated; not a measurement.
{"series": "Wet etching by H₂O₂, as an oxidant, with 3 further water molecules: Si(GeH₃)–H, with H or OH on the centre", "what_changes": "the number of OH groups on the centre", "about": "These values are gathered from the members' own records, and the series may have further members that aren't given here. A pair of members is compared in the methods that have both. The methods disagree on it if two put it in opposite orders, each by more than any stated margin, and it's otherwise too close to tell if one is within that margin. Signs are counted likewise. A percentage is null where the mean size is within the margin. Agreement between methods doesn't show that they're right.", "quantities": [{"quantity": "the free-energy barrier at 25 °C, in kJ/mol, as the largest rise from the separate reactants, their complex or an intermediate", "methods_and_checks": ["Each cluster is a free molecule, whose name gives the bond that breaks after a dash, or as atoms 1 and 2 of its SMILES, and one step's rate isn't a film's etch rate. The functionals' values are def2-TZVPD single points by PySCF 2.15.1, in SMD water unless another continuum is named, on B3LYP-D4's structures, which a learned potential proposed, and with B3LYP-D4's vibrations. Any CCSD(T) is Psi4 1.11's DLPNO, with MP2's correction to the basis limit and ωB97M-V's solvation. The separate reactants are the cluster alone, and the etchant with its waters, each at 1 mol/L but for water, which is pure. Every method's barrier is along the path whose top is the lowest found by ωB97M-V, though it may start from a minimum beside that path, and every method's highest free energy is on that same path, which needn't be the lowest by the other methods. These calculations missed their check against measurements. ωB97M-V's barriers are 13 kJ/mol (17%) off on average for molecules in water, and order 49 of 53 clearly different pairs rightly, but its differences are about as far off as the measured ones are large. Against films' etch rates it's 27 kJ/mol (30%) off for Si, Ge and their compounds, and 44 (54%) too low for metals' oxides. It orders only 24 of 35 clear pairs of films rightly, and wrongly makes nitride faster than silica in dilute HF, and Ge slower than Si in H₂O₂.", "In our oxidations by peroxides, ωB97M-V is on average 14 kJ/mol (about 12% of the barrier) above CCSD(T) at 100 highest saddles whose O–O is over 1.7 Å, by up to 49, but on average level with it at 292 shorter ones. So a barrier with a long O–O is probably too high, and its choice between two mechanisms with unlike O–O lengths is unreliable.", "The products' complex is the lowest oxidised form that was found, which may lie further steps beyond the last saddle."], "members": [{"member": "SiH₂(GeH₃)–H", "note": "Oxidation in several steps.", "ωB97M-V": 140.3, "PBE0-D3(BJ)": 124.9, "r²SCAN-D4": 94.3, "LC-ωPBE-D3(BJ)": 160.8, "CCSD(T)": 140.9, "ωB97M-V in C-PCM": 139.3}, {"member": "SiH(GeH₃)(OH)–H", "note": "Oxidation in several steps.", "ωB97M-V": 127.3, "PBE0-D3(BJ)": 106.2, "r²SCAN-D4": 70.0, "LC-ωPBE-D3(BJ)": 144.9, "ωB97M-V in C-PCM": 133.7}, {"member": "Si(GeH₃)(OH)₂–H", "note": "Oxidation in several steps.", "ωB97M-V": 124.2, "PBE0-D3(BJ)": 101.4, "r²SCAN-D4": 62.7, "LC-ωPBE-D3(BJ)": 142.4, "ωB97M-V in C-PCM": 122.5}], "agreement": {"margin": 4.0, "all methods": {"on_each_member's_sign": {"agree": 3, "disagree": 0}, "on_each_pair's_order": {"agree": 2, "disagree": 0, "too_close_to_tell": 1}}, "PBE0-D3(BJ) against ωB97M-V": {"on_each_member's_sign": {"agree": 3, "disagree": 0}, "on_each_pair's_order": {"agree": 2, "disagree": 0, "too_close_to_tell": 1}, "mean_difference": -19.8, "mean_absolute_difference_as_percent_of_the_mean_size": 15.1, "mean_absolute_difference_in_changes_between_members_as_percent_of_their_mean_size": 46.0}, "r²SCAN-D4 against ωB97M-V": {"on_each_member's_sign": {"agree": 3, "disagree": 0}, "on_each_pair's_order": {"agree": 2, "disagree": 0, "too_close_to_tell": 1}, "mean_difference": -54.9, "mean_absolute_difference_as_percent_of_the_mean_size": 42.1, "mean_absolute_difference_in_changes_between_members_as_percent_of_their_mean_size": 96.3}, "LC-ωPBE-D3(BJ) against ωB97M-V": {"on_each_member's_sign": {"agree": 3, "disagree": 0}, "on_each_pair's_order": {"agree": 2, "disagree": 0, "too_close_to_tell": 1}, "mean_difference": 18.8, "mean_absolute_difference_as_percent_of_the_mean_size": 14.4, "mean_absolute_difference_in_changes_between_members_as_percent_of_their_mean_size": 18.0}, "ωB97M-V in C-PCM against ωB97M-V": {"on_each_member's_sign": {"agree": 3, "disagree": 0}, "on_each_pair's_order": {"agree": 2, "disagree": 0, "too_close_to_tell": 1}, "mean_difference": 1.23, "mean_absolute_difference_as_percent_of_the_mean_size": 2.3, "mean_absolute_difference_in_changes_between_members_as_percent_of_their_mean_size": 50.3}}}, {"quantity": "the path's highest free energy above the separate reactants at 25 °C, in kJ/mol", "methods_and_checks": ["Each cluster is a free molecule, whose name gives the bond that breaks after a dash, or as atoms 1 and 2 of its SMILES, and one step's rate isn't a film's etch rate. The functionals' values are def2-TZVPD single points by PySCF 2.15.1, in SMD water unless another continuum is named, on B3LYP-D4's structures, which a learned potential proposed, and with B3LYP-D4's vibrations. Any CCSD(T) is Psi4 1.11's DLPNO, with MP2's correction to the basis limit and ωB97M-V's solvation. The separate reactants are the cluster alone, and the etchant with its waters, each at 1 mol/L but for water, which is pure. Every method's barrier is along the path whose top is the lowest found by ωB97M-V, though it may start from a minimum beside that path, and every method's highest free energy is on that same path, which needn't be the lowest by the other methods. These calculations missed their check against measurements. ωB97M-V's barriers are 13 kJ/mol (17%) off on average for molecules in water, and order 49 of 53 clearly different pairs rightly, but its differences are about as far off as the measured ones are large. Against films' etch rates it's 27 kJ/mol (30%) off for Si, Ge and their compounds, and 44 (54%) too low for metals' oxides. It orders only 24 of 35 clear pairs of films rightly, and wrongly makes nitride faster than silica in dilute HF, and Ge slower than Si in H₂O₂.", "In our oxidations by peroxides, ωB97M-V is on average 14 kJ/mol (about 12% of the barrier) above CCSD(T) at 100 highest saddles whose O–O is over 1.7 Å, by up to 49, but on average level with it at 292 shorter ones. So a barrier with a long O–O is probably too high, and its choice between two mechanisms with unlike O–O lengths is unreliable.", "The products' complex is the lowest oxidised form that was found, which may lie further steps beyond the last saddle."], "members": [{"member": "SiH₂(GeH₃)–H", "ωB97M-V": 140.3, "PBE0-D3(BJ)": 124.9, "r²SCAN-D4": 94.3, "LC-ωPBE-D3(BJ)": 160.8, "CCSD(T)": 140.9, "ωB97M-V in C-PCM": 139.3}, {"member": "SiH(GeH₃)(OH)–H", "ωB97M-V": 127.3, "PBE0-D3(BJ)": 106.2, "r²SCAN-D4": 70.0, "LC-ωPBE-D3(BJ)": 144.9, "ωB97M-V in C-PCM": 133.7}, {"member": "Si(GeH₃)(OH)₂–H", "ωB97M-V": 124.2, "PBE0-D3(BJ)": 101.4, "r²SCAN-D4": 62.7, "LC-ωPBE-D3(BJ)": 142.4, "ωB97M-V in C-PCM": 122.5}], "agreement": {"margin": 4.0, "all methods": {"on_each_member's_sign": {"agree": 3, "disagree": 0}, "on_each_pair's_order": {"agree": 2, "disagree": 0, "too_close_to_tell": 1}}, "PBE0-D3(BJ) against ωB97M-V": {"on_each_member's_sign": {"agree": 3, "disagree": 0}, "on_each_pair's_order": {"agree": 2, "disagree": 0, "too_close_to_tell": 1}, "mean_difference": -19.8, "mean_absolute_difference_as_percent_of_the_mean_size": 15.1, "mean_absolute_difference_in_changes_between_members_as_percent_of_their_mean_size": 46.0}, "r²SCAN-D4 against ωB97M-V": {"on_each_member's_sign": {"agree": 3, "disagree": 0}, "on_each_pair's_order": {"agree": 2, "disagree": 0, "too_close_to_tell": 1}, "mean_difference": -54.9, "mean_absolute_difference_as_percent_of_the_mean_size": 42.1, "mean_absolute_difference_in_changes_between_members_as_percent_of_their_mean_size": 96.3}, "LC-ωPBE-D3(BJ) against ωB97M-V": {"on_each_member's_sign": {"agree": 3, "disagree": 0}, "on_each_pair's_order": {"agree": 2, "disagree": 0, "too_close_to_tell": 1}, "mean_difference": 18.8, "mean_absolute_difference_as_percent_of_the_mean_size": 14.4, "mean_absolute_difference_in_changes_between_members_as_percent_of_their_mean_size": 18.0}, "ωB97M-V in C-PCM against ωB97M-V": {"on_each_member's_sign": {"agree": 3, "disagree": 0}, "on_each_pair's_order": {"agree": 2, "disagree": 0, "too_close_to_tell": 1}, "mean_difference": 1.23, "mean_absolute_difference_as_percent_of_the_mean_size": 2.3, "mean_absolute_difference_in_changes_between_members_as_percent_of_their_mean_size": 50.3}}}, {"quantity": "the free energy of the whole reaction with the neutral reagent, between separate molecules with no explicit water at 25 °C, in kJ/mol", "methods_and_checks": ["Each cluster is a free molecule, whose name gives the bond that breaks after a dash, or as atoms 1 and 2 of its SMILES, and one step's rate isn't a film's etch rate. The functionals' values are def2-TZVPD single points by PySCF 2.15.1, in SMD water unless another continuum is named, on B3LYP-D4's structures, which a learned potential proposed, and with B3LYP-D4's vibrations. Any CCSD(T) is Psi4 1.11's DLPNO, with MP2's correction to the basis limit and ωB97M-V's solvation. The separate reactants are the cluster alone, and the etchant with its waters, each at 1 mol/L but for water, which is pure.", "Against eight measured equilibria, ωB97M-V's net reactions are 28 kJ/mol (109%) too favourable for the four in which HF replaces a borate's OH, and 6 (47%) off on average for the rest."], "members": [{"member": "SiH₂(GeH₃)–H", "ωB97M-V": -407.2, "PBE0-D3(BJ)": -400.9, "r²SCAN-D4": -403.2, "LC-ωPBE-D3(BJ)": -407.7, "CCSD(T)": -419.1, "ωB97M-V in C-PCM": -404.7}, {"member": "SiH(GeH₃)(OH)–H", "ωB97M-V": -437.7, "PBE0-D3(BJ)": -431.0, "r²SCAN-D4": -434.2, "LC-ωPBE-D3(BJ)": -438.1, "CCSD(T)": -449.3, "ωB97M-V in C-PCM": -434.9}, {"member": "Si(GeH₃)(OH)₂–H", "ωB97M-V": -447.9, "PBE0-D3(BJ)": -441.3, "r²SCAN-D4": -445.9, "LC-ωPBE-D3(BJ)": -447.9, "CCSD(T)": -459.3, "ωB97M-V in C-PCM": -445.7}], "agreement": {"margin": 4.0, "all methods": {"on_each_member's_sign": {"agree": 3, "disagree": 0}, "on_each_pair's_order": {"agree": 3, "disagree": 0}}, "PBE0-D3(BJ) against ωB97M-V": {"on_each_member's_sign": {"agree": 3, "disagree": 0}, "on_each_pair's_order": {"agree": 3, "disagree": 0}, "mean_difference": 6.53, "mean_absolute_difference_as_percent_of_the_mean_size": 1.5, "mean_absolute_difference_in_changes_between_members_as_percent_of_their_mean_size": 1.0}, "r²SCAN-D4 against ωB97M-V": {"on_each_member's_sign": {"agree": 3, "disagree": 0}, "on_each_pair's_order": {"agree": 3, "disagree": 0}, "mean_difference": 3.17, "mean_absolute_difference_as_percent_of_the_mean_size": 0.7, "mean_absolute_difference_in_changes_between_members_as_percent_of_their_mean_size": 4.9}, "LC-ωPBE-D3(BJ) against ωB97M-V": {"on_each_member's_sign": {"agree": 3, "disagree": 0}, "on_each_pair's_order": {"agree": 3, "disagree": 0}, "mean_difference": -0.3, "mean_absolute_difference_as_percent_of_the_mean_size": 0.1, "mean_absolute_difference_in_changes_between_members_as_percent_of_their_mean_size": 1.2}, "CCSD(T) against ωB97M-V": {"on_each_member's_sign": {"agree": 3, "disagree": 0}, "on_each_pair's_order": {"agree": 3, "disagree": 0}, "mean_difference": -11.6, "mean_absolute_difference_as_percent_of_the_mean_size": 2.7, "mean_absolute_difference_in_changes_between_members_as_percent_of_their_mean_size": 1.2}, "ωB97M-V in C-PCM against ωB97M-V": {"on_each_member's_sign": {"agree": 3, "disagree": 0}, "on_each_pair's_order": {"agree": 3, "disagree": 0}, "mean_difference": 2.5, "mean_absolute_difference_as_percent_of_the_mean_size": 0.6, "mean_absolute_difference_in_changes_between_members_as_percent_of_their_mean_size": 1.5}}}]}